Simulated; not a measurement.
{"formula": "HgTe", "space_group": "F-43m", "property": "the optical frequencies, with the atoms that move in each", "method": {"name": "lattice dynamics at Γ, starting from the crystal as relaxed in AM05", "program": "VASP 6.6.1", "run_in": "AM05", "as_run": ["VASP calculated the vibrations at Γ from displacements in AM05, for the relaxed crystal."], "in_general": "The harmonic frequencies at the zone centre of the primitive cell are calculated in the ground state's own method and magnetic order, for a metal or an insulator. They leave out the longitudinal shift, anharmonicity and the rest of the zone, so they can't show that a crystal is stable. Against 15 or more crystals' measurements, r²SCAN's and HSE06's highest frequency was typically 2 or 3% off, more if soft. Our DFT code gives the force constants, or VASP the forces on displaced atoms, from which our own scripts take them. The scripts impose the crystal's symmetry and the acoustic sum rule, and find the modes."}, "notes": ["VASP calculated the vibrations at Γ from displacements in AM05, for the relaxed crystal."], "values": {"lowest_optical_vibration_at_Γ_in_cm⁻¹": 104, "highest_vibration_at_Γ_without_the_longitudinal_shift_in_cm⁻¹": 104}, "structure": {"cell": {"a": 6.538}, "sites": [["Hg", "4a", 0, 0, 0], ["Te", "4c", 0.25, 0.25, 0.25]], "relaxed_in": "AM05", "starting_structure": "a measured one from the Crystallography Open Database"}, "notes_on_the_results": {"notes": ["Optical vibrations at Γ in cm⁻¹: 104 (×3). Its kinetic energy is 61% Te and 39% Hg.", "Each element's frequency in cm⁻¹, if one of its atoms moved in every primitive cell, all in step, with the other atoms held, as a root mean square over sites and directions: Hg 65 and Te 82. The root mean square of all the frequencies at Γ, with the three acoustic ones as zero, is 74 cm⁻¹."]}, "run_times": {"this_calculation": ["VASP, AM05 forces in one displaced cell for Γ phonons, 2 runs (2 atoms, 14×14×14 k-mesh): 64 to 90 s each on 16 vCPUs."]}}